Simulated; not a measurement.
{"formula": "V2P", "space_group": "Pnma", "property": "phonon-limited electrical resistivity", "method": {"name": "Harmonic phonons and their coupling to the electrons by linear response in r²SCAN, without spin–orbit coupling, and then the Boltzmann equation, whose result our own script scales to the converged plasma energy", "program": "dft", "known_error": "In our tests it gave 0.35 to 1.6 times the measured resistivities of 37 compounds, and typically 0.85 times."}, "notes": ["The mesh of phonons stands for a supercell 12 Å wide. The electrons' smearing of 0.4 eV, with which the phonons were calculated, can hide a weak charge-density wave. For the sums over the Fermi surface, the phonons and their coupling were interpolated onto a much denser mesh.", "The resistivity that is given without an axis is the inverse of the conductivity's mean over directions, the mean free path is a mean too, and the plasma energy a root mean square.", "The mean free path isn't scaled to the converged plasma energy, and its convergence with the mesh for the Fermi surface wasn't checked. With an eighth of the points on the mesh for the Fermi surface, the resistivity comes out within 1%, and the wire's differs by under 1%. The full mesh's density of states is within 3% of the converged one. The phonons' own mesh wasn't refined. At q = (0, 0, 0.5), q = (0, 0.5, 0.5), q = (0.5, 0, 0) and q = (0.5, 0.5, 0) in the reciprocal axes of the cell that is given, where a distortion would double the primitive cell, the phonons are merely interpolated, so an instability there could be missed.", "In our tests on 20 superconductors, λ in r²SCAN was typically 1.5 times the value inferred from experiment."], "caution": "Some of these results are doubtful; see the notes after them.", "structure": {"cell": {"a": 6.128, "b": 3.264, "c": 7.526}, "sites": [["V", "4c", 0.0425, 0.25, 0.168], ["V", "4c", 0.1393, 0.25, 0.5584], ["P", "4c", 0.251, 0.25, 0.8581]], "relaxed_in": "r²SCAN", "starting_structure": "a calculated one from the Materials Project"}, "values": {"resistivity_300K_microohm_cm": 47, "resistivity_by_axis_300K_microohm_cm": {"a": 39, "b": 54, "c": 52}, "resistivity_rise_300K_percent_per_K": 0.39, "resistivity_77K_microohm_cm": 4.9, "resistivity_of_8nm_wire_along_best_of_three_axes_300K_microohm_cm": 51, "current_weighted_mean_free_path_300K_nm": 2.8, "drude_lifetime_300K_fs": 7.7, "electronic_thermal_conductivity_by_wiedemann_franz_300K_W_per_m_K": 15, "plasma_energy_eV": 3.7, "plasma_energy_by_axis_eV": {"a": 4.0, "b": 3.5, "c": 3.5}, "root_mean_square_fermi_speed_1e6_m_per_s": 0.32, "states_of_both_spins_at_fermi_level_per_eV_per_atom": 0.64, "electron_phonon_coupling_lambda": 0.57, "transport_electron_phonon_coupling": 0.6, "phonon_energy_below_which_half_of_the_transport_coupling_lies_meV": 23, "phonon_energy_below_which_half_of_the_resistivity_at_77K_lies_meV": 21}, "ground_state": {"method": "r²SCAN", "program": "dft", "energy_above_hull_meV_per_atom": 0, "magnetic_order": "none"}, "notes_on_the_results": {"notes": ["In μΩ cm, the resistivity is 1207 times the transport coupling, λ_tr, over the square of the plasma energy in eV, times 0.91 for how fully 300 K excites the phonons, and times 0.97 for the rest: the current favours the states that scatter least, and the bands change within kT of the Fermi level. The rise with temperature and the value at 77 K are by Ziman's formula, which at 77 K lay 10 to 80% above the full Boltzmann equation in our tests.", "The mean free path is so short that a real crystal's resistivity would begin to saturate, below the value given. The wire is a square one along a, the best of three directions at right angles, whose walls scatter every electron diffusely. Wires in other directions may differ: in our two tests on cubic metals, they gave up to 7% more in NiAl, and about twice as much in ReO₃.", "The remaining notes are on the crystal's structure and ground state.", "Learned potentials relaxed some other structures of this formula and put them higher, and DFT didn't calculate them, so one may still be lower."]}, "run_times": {"this_property": ["r²SCAN single point, 2 runs (12 atoms): 4 s (60 k-points) and 18 s (600 k-points) on 4 vCPUs (Intel Xeon 6975P-C).", "r²SCAN relaxation (12 atoms, 270 k-points, 3 steps): 12 s on 4 vCPUs (Intel Xeon 6975P-C).", "r²SCAN DFPT electron–phonon coupling with its ground state, Boltzmann resistivity and Eliashberg equations (12 atoms, 216 k-points, 8-point q-mesh, 4,096-point fine k- and q-mesh): 1.7 h on 60 vCPUs (Intel Xeon).", "Together these used 100 vCPU-hours."]}}